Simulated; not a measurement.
{"material": "amorphous SiO₂", "defect": "P in place of O", "method": "These results are calculated by density functional theory, in the hybrid HSE06 unless a key names another functional. The film is modelled by 6 periodic cells, with no surface, which were chosen from 12 for a low energy, a wide gap and few dangling bonds. First the learned potential PET-MAD-S 1.6 quenched them from the melt at about 80 K/ps, with springs to keep hot anions from pairing. r²SCAN then aged each by keeping whichever of over 100 local disturbances lowered it, and r²SCAN+rVV10 relaxed it to zero stress. Plain r²SCAN then relaxed its atoms once more. Each site is a random O atom of a cell. The film only relaxes about the defect, and isn't melted or annealed with it, so an impurity that was there during growth may be bonded otherwise. Our plane-wave PAW DFT code relaxed each charge at fixed volume and spin, first in r²SCAN (500 eV) from distorted starts and from the neighbouring charges' structures, and then in HSE06 (450 eV) from the best of those, at the k-point (¼, ¼, ¼), with Γ too for the band edges. Spin–orbit coupling and zero-point motion are left out. Charged cells have Kumagai and Oba's correction, and vertical levels that of Gake et al., both in our own code, with the film's dielectric constants from perturbation theory in r²SCAN, at Γ in one to three of its cells.", "known_error": "In our tests, mostly on vacancies, H and main-group guests in oxides and nitrides, a site's thermodynamic level in HSE06 moved by 0.05 eV in VASP at the same structures (root mean square), by 0.2 in a cell four times as large, and by 0.2 with 60% more starts, which moved a mean of six sites by 0.1. Most hardly moved, and a few by 1 eV or more. Those starts moved HSE06's vertical levels by 0.4 eV, and formation energies in both HSE06 and r²SCAN by 0.2, apart from two sites in Si₃N₄. Where we compared them, HSE06's gaps of such cells lay from about 1.5 eV under measured ones (SiO₂ and AlN) to about 1 over (Nb₂O₅), so whether a level near an edge is in a real film's gap isn't settled.", "check_against_measurements": "In HSE06, eleven vertical levels in amorphous oxides were 0.9 eV from measured absorption, photoemission and detrapping energies (root mean square), which misses our bar of 0.6, though an absorption also has the attraction that these leave out. The error in a change was 1.2 eV, against 2.1 for predicting none. HSE06's thermodynamic levels in two silicate glasses failed against redox potentials in melts: under 80% of pairs were in order, and changes were worse than predicting none. A melt compensates each charge and these cells don't, and the errors follow the defect's charge, by about 1 eV for each unit.", "warnings": ["Some of these results are doubtful; see the notes after them."], "definitions": "A level is the Fermi level at which two relaxed charges are equal in energy, whatever barrier lies between them. A vertical level keeps the atoms of its first charge, and has no attraction between electron and hole. Each method's edges are its own highest filled and lowest empty levels of the same cell with nothing added. They can be tail states, and they and the film's own traps can lie on the miscoordinated atoms that a fast quench leaves. U is the level at which a charge gains an electron less that at which it loses one. It is given only at sites where every carrier is on or beside the defect, so its mean needn't be the difference of the mean levels. A carrier counts as spread if under about half of it lies in a sphere of 15 atoms' volume. So small a cell can't hold a shallow, hydrogen-like state. A state with no unpaired electron is spin-restricted. Each method has its own state of each charge, which is the lowest that it found, except that one with a spread carrier has to be 0.7 eV lower to count, and one with a carrier trapped elsewhere 0.5 eV. Charges that weren't tried can be lower, as the film itself can trap further carriers. A bond is any contact within 0.45 Å of the covalent radii's sum that no third atom bridges at over 80°. Formation energies have the Fermi level at the method's own valence edge, and exchange atoms with black P and O₂ molecules. They leave out what the glass itself gained, where undoing the defect shows a gain. An atom's spin or share is that in its Voronoi cell.", "charges_tried": ["+1", "0", "−1"], "site": "1 of 6", "place_angstrom": [1.97, 9.82, 11.91], "bonds_of_the_O_that_was_there_in_r2scan": "Si at 1.61, Si at 1.61 Å", "the_host_cells_atoms_by_number_of_bonds_in_r2scan": {"O": {"2": 72}, "Si": {"4": 36}}, "structure_before_relaxing_made_from_the_r2scan_host": {"lattice_angstrom": [[11.376, -0.183, 0.083], [-0.183, 11.779, 0.377], [0.083, 0.377, 11.96]], "positions_angstrom": {"O1": [2.3, 9.64, 4.19], "O2": [10.48, 2.21, 10.49], "O3": [1.3, 4.61, 3.98], "O4": [5.87, 3.27, 6.01], "O5": [4.55, 8.43, 3.78], "O6": [4.61, 11.02, 4.01], "O7": [11.03, 9.3, 10.87], "O8": [1.16, 7.24, 3.78], "O9": [1.61, 10.75, 9.49], "O10": [3.93, 6.27, 11.7], "O11": [4.97, 10.13, 6.44], "O12": [10.45, 5.49, 7.13], "O13": [9.49, 6.19, 12.12], "O14": [6.29, 6.56, 4.25], "O15": [8.74, 8.62, 4.32], "O16": [3.85, 6.69, 9.14], "O17": [0.23, 9.35, 2.57], "O18": [5.28, 1.68, 1.22], "O19": [6.49, 10.69, 10.13], "O20": [9.2, 9.83, 6.56], "O21": [8.81, 4.47, 2.39], "O22": [4.32, 10.02, 8.95], "O23": [0.41, 2.1, 4.07], "O24": [6.4, 5.69, 6.76], "O25": [2.71, 11.08, 7.15], "O26": [5.01, 6.68, 1.91], "O27": [6.47, 3.86, 8.61], "O28": [10.86, 10.85, 0.69], "O29": [0.01, 9.15, 5.22], "O30": [6.12, 5.9, 10.27], "O31": [1.33, 6.48, 8.06], "O32": [1.57, 1.25, 7.79], "O33": [4.58, 4.18, 1.63], "O34": [8.68, 10.7, 11.4], "O35": [2.53, 0.57, 12.23], "O36": [7.26, 2.81, 3.79], "O37": [0.4, 1.68, 1.44], "O38": [8.39, 0.94, 9.36], "O39": [8.34, 3.88, 6.79], "O40": [9.13, 7.06, 2.36], "O41": [0.98, 3.34, 6.29], "O42": [11.14, 4.56, 11.08], "O43": [3.51, 9.99, 1.9], "O44": [5.22, 8.38, 10.73], "O45": [10.27, 3.97, 5.01], "O46": [10.62, 11.44, 3.35], "O47": [2.98, 8.46, 7.41], "O48": [6.85, 8.41, 2.46], "O49": [8.49, 4.7, 10.19], "O50": [8.59, 6.02, 5.35], "O51": [1.84, 8.19, 9.87], "O52": [10.85, 8.11, 7.69], "O53": [10.34, 6.46, 9.56], "O54": [6.0, 0.86, 5.24], "O55": [10.48, 1.89, 7.87], "O56": [2.49, 5.82, 1.98], "O57": [6.36, 3.37, 11.1], "O58": [7.77, 2.43, 1.17], "O59": [2.82, 2.29, 1.79], "O60": [9.56, 1.97, 2.91], "O61": [0.11, 10.85, 7.28], "O62": [9.08, 9.69, 2.03], "O63": [10.58, 11.65, 9.97], "O64": [0.95, 3.55, 8.92], "O65": [7.04, 0.82, 11.59], "O66": [11.23, 5.51, 2.11], "O67": [4.67, 2.54, 3.69], "O68": [4.29, 10.86, 11.42], "O69": [7.08, 10.49, 5.05], "O70": [1.66, 2.88, 11.32], "O71": [7.17, 8.11, 6.27], "Si72": [8.43, 8.43, 2.76], "Si73": [10.99, 1.27, 2.9], "Si74": [2.52, 7.44, 8.6], "Si75": [9.83, 5.47, 10.72], "Si76": [10.29, 10.69, 11.25], "Si77": [1.83, 1.63, 0.7], "Si78": [5.08, 9.95, 10.34], "Si79": [6.75, 4.14, 7.05], "Si80": [5.96, 2.37, 4.67], "Si81": [9.43, 4.84, 6.08], "Si82": [3.73, 9.78, 3.46], "Si83": [5.6, 11.08, 5.29], "Si84": [8.33, 2.94, 2.59], "Si85": [7.11, 6.62, 5.65], "Si86": [11.09, 6.58, 8.14], "Si87": [2.96, 10.51, 0.49], "Si88": [1.41, 11.43, 8.04], "Si89": [4.35, 2.66, 2.11], "Si90": [10.75, 9.39, 6.72], "Si91": [0.4, 3.38, 10.44], "Si92": [3.75, 9.9, 7.46], "Si93": [4.8, 6.82, 10.46], "Si94": [0.4, 3.55, 4.8], "Si95": [1.25, 9.54, 10.5], "Si96": [0.92, 8.83, 3.95], "Si97": [9.98, 1.26, 9.28], "Si98": [6.57, 1.88, 0.26], "Si99": [9.66, 5.68, 1.75], "Si100": [1.19, 5.85, 2.94], "Si101": [0.66, 2.57, 7.66], "Si102": [8.03, 9.31, 5.59], "Si103": [5.67, 7.51, 3.1], "Si104": [7.53, 11.69, 10.82], "Si105": [10.56, 10.31, 2.19], "Si106": [3.94, 5.63, 1.33], "Si107": [6.88, 4.48, 10.05], "P108": [1.97, 9.82, 11.91]}}, "gap_in_hse06_ev": 7.56, "gap_in_r2scan_ev": 6.42, "levels": [{"charges": "+1/0", "above_valence_edge_in_hse06_ev": 2.85, "below_conduction_edge_in_hse06_ev": 4.71, "above_valence_edge_in_r2scan_ev": 1.88}, {"charges": "0/−1", "above_valence_edge_in_hse06_ev": 4.89, "below_conduction_edge_in_hse06_ev": 2.68, "above_valence_edge_in_r2scan_ev": 4.01}], "vertical_levels": [{"from_charge": "+1", "to_charge": "0", "above_valence_edge_in_hse06_ev": 5.63, "below_conduction_edge_in_hse06_ev": 1.93}, {"from_charge": "0", "to_charge": "+1", "above_valence_edge_in_hse06_ev": 1.01, "below_conduction_edge_in_hse06_ev": 6.55}, {"from_charge": "0", "to_charge": "−1", "above_valence_edge_in_hse06_ev": 5.95, "below_conduction_edge_in_hse06_ev": 1.61}, {"from_charge": "−1", "to_charge": "0", "above_valence_edge_in_hse06_ev": 3.85, "below_conduction_edge_in_hse06_ev": 3.71}], "u_by_charge_in_hse06_ev": {"0": 2.03}, "states_in_hse06": [{"charge": "+1", "unpaired_electrons": 0, "carriers": "on or beside the defect", "lowest_of_the_charges_tried_at_fermi_levels": "below 2.85 eV", "formation_energy_in_r2scan_ev": 4.49, "correction_included_in_hse06_ev": 0.51, "bonds_of_the_added_P": "O at 1.88, Si at 2.24, Si at 2.33 Å", "new_bonds_between_anions": ["O17–P108 at 1.88 Å"], "other_minima": [{"uncorrected_energy_over_this_in_hse06_ev": 1.06, "unpaired_electrons": 2}], "unpaired_electrons_tried_in_either_method": [0, 2], "starts": {"HSE06": 2, "r²SCAN": 16}, "largest_force_ev_per_angstrom": 0.041, "relaxed_positions_of_atoms_that_moved_over_0.15_angstrom": {"O1": [2.6, 9.17, 3.99], "O5": [5.16, 8.95, 3.46], "O6": [4.39, 10.99, 4.78], "O7": [10.82, 9.25, 10.9], "O8": [0.97, 7.12, 3.53], "O9": [1.45, 10.72, 9.7], "O10": [4.08, 6.14, 11.85], "O11": [5.23, 10.24, 7.07], "O12": [10.5, 5.34, 7.17], "O14": [6.35, 6.75, 4.3], "O15": [8.59, 8.69, 4.17], "O16": [3.81, 6.73, 9.34], "O17": [0.64, 9.44, 2.21], "O20": [9.4, 9.89, 6.31], "O22": [4.09, 9.91, 9.38], "O25": [2.82, 11.1, 7.46], "O26": [4.8, 6.78, 2.14], "O28": [10.89, 10.9, 0.53], "O29": [0.16, 9.24, 4.92], "O32": [1.44, 1.15, 7.88], "O33": [4.72, 4.21, 1.92], "O34": [8.58, 10.81, 11.49], "O35": [2.55, 0.74, 12.15], "O40": [9.48, 6.87, 2.51], "O42": [11.08, 4.58, 10.93], "O43": [3.69, 10.89, 2.34], "O44": [5.3, 8.32, 10.97], "O46": [10.69, 11.35, 3.23], "O47": [3.05, 8.49, 7.58], "O48": [7.13, 7.98, 2.09], "O51": [1.75, 8.17, 10.0], "O52": [10.87, 7.95, 7.32], "O54": [6.09, 0.93, 5.53], "O56": [2.47, 5.61, 1.98], "O60": [9.51, 1.82, 2.88], "O61": [0.31, 10.62, 7.25], "O62": [9.39, 9.39, 1.89], "O63": [10.39, 11.57, 9.84], "O65": [6.88, 0.86, 11.57], "O66": [11.27, 5.14, 1.97], "O67": [4.68, 2.33, 3.74], "O68": [4.33, 10.69, 11.81], "O69": [7.06, 10.53, 5.26], "O70": [1.62, 3.03, 11.34], "O71": [7.38, 8.14, 6.34], "Si72": [8.62, 8.21, 2.65], "Si76": [10.15, 10.71, 11.17], "Si78": [5.08, 9.88, 10.62], "Si82": [3.96, 9.98, 3.63], "Si83": [5.65, 11.13, 5.78], "Si87": [3.09, 10.78, 0.86], "Si88": [1.41, 11.34, 8.18], "Si90": [10.9, 9.32, 6.5], "Si92": [3.84, 9.91, 7.81], "Si95": [1.07, 9.46, 10.64], "Si96": [1.11, 8.68, 3.77], "Si99": [9.72, 5.5, 1.71], "Si100": [1.15, 5.64, 2.85], "Si103": [5.86, 7.58, 3.01], "Si105": [10.68, 10.31, 2.01], "Si106": [3.99, 5.57, 1.48], "P108": [1.91, 9.3, 12.81]}}, {"charge": "0", "unpaired_electrons": 1, "carriers": "on or beside the defect", "lowest_of_the_charges_tried_at_fermi_levels": "above 2.85 eV and below 4.89 eV", "formation_energy_in_r2scan_ev": 6.37, "bonds_of_the_added_P": "Si at 2.20, Si at 2.20 Å", "atoms_with_most_spin": [{"atom": "P108", "spin": 0.79}], "unpaired_electrons_tried_in_either_method": [1], "starts": {"HSE06": 1, "r²SCAN": 12}, "largest_force_ev_per_angstrom": 0.029, "relaxed_positions_of_atoms_that_moved_over_0.15_angstrom": {"O1": [2.27, 9.72, 3.96], "O5": [4.58, 8.58, 3.86], "O6": [4.51, 11.1, 4.43], "O9": [1.61, 10.82, 9.67], "O11": [5.17, 10.28, 6.78], "O17": [0.06, 9.34, 2.6], "O22": [4.2, 9.85, 9.12], "O25": [2.75, 11.0, 7.28], "O26": [4.86, 6.71, 2.08], "O31": [1.41, 6.44, 7.9], "O43": [3.94, 10.47, 2.06], "O47": [3.17, 8.39, 7.31], "O51": [1.67, 8.25, 9.55], "O52": [10.81, 8.0, 7.59], "O54": [6.17, 0.94, 5.35], "O56": [2.43, 5.67, 1.98], "O61": [0.18, 10.72, 7.41], "Si82": [3.81, 9.95, 3.57], "Si83": [5.68, 11.16, 5.53], "Si87": [3.11, 10.57, 0.68], "P108": [2.07, 9.07, 12.45]}}, {"charge": "−1", "unpaired_electrons": 0, "lowest_of_the_charges_tried_at_fermi_levels": "above 4.89 eV", "formation_energy_in_r2scan_ev": 10.38, "correction_included_in_hse06_ev": 0.31, "bonds_of_the_added_P": "Si at 2.12, Si at 2.13 Å", "unpaired_electrons_tried_in_either_method": [0], "starts": {"HSE06": 1, "r²SCAN": 8}, "largest_force_ev_per_angstrom": 0.041, "relaxed_positions_of_atoms_that_moved_over_0.15_angstrom": {"O1": [2.24, 9.77, 3.92], "O5": [4.53, 8.58, 3.86], "O6": [4.51, 11.1, 4.42], "O9": [1.62, 10.86, 9.74], "O10": [4.05, 6.18, 11.79], "O11": [5.15, 10.29, 6.79], "O14": [6.25, 6.68, 4.38], "O16": [3.75, 6.78, 9.29], "O17": [-0.06, 9.35, 2.68], "O21": [8.72, 4.56, 2.33], "O22": [4.2, 9.83, 9.14], "O25": [2.73, 10.99, 7.33], "O26": [4.86, 6.68, 2.12], "O29": [0.17, 9.18, 5.28], "O31": [1.4, 6.44, 7.88], "O40": [9.06, 7.15, 2.24], "O43": [3.95, 10.49, 2.03], "O44": [5.34, 8.36, 10.86], "O46": [10.49, 11.53, 3.33], "O47": [3.19, 8.39, 7.3], "O51": [1.55, 8.33, 9.44], "O52": [10.73, 7.97, 7.56], "O54": [6.18, 0.93, 5.34], "O56": [2.42, 5.66, 1.98], "O60": [9.63, 2.14, 2.85], "O61": [0.17, 10.7, 7.48], "O62": [8.9, 9.81, 2.06], "O68": [4.4, 10.96, 11.49], "O71": [7.3, 8.13, 6.38], "Si82": [3.78, 9.97, 3.52], "Si83": [5.67, 11.15, 5.52], "Si87": [3.1, 10.49, 0.63], "Si88": [1.43, 11.37, 8.22], "Si92": [3.83, 9.86, 7.59], "Si103": [5.59, 7.58, 3.21], "Si105": [10.41, 10.36, 2.2], "P108": [2.19, 8.99, 12.41]}}], "notes_on_the_results": {"warnings": ["HSE06 often shares a hole between two O in silica, as at five of our six sites of Al there, where spin resonance finds it on one."]}}